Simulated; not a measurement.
{"formula": "Sr2RhRuO8", "space_group": "P1", "property": "magnetic ordering temperature, exchange couplings and magnons", "method": {"name": "r²SCAN linear response, with a classical Monte Carlo", "program": "The DFT code and UppASD 6.0.2"}, "notes": ["These values belong to the calculated collinear order, which may well not be the real one, and another order would have others.", "The spins are turned slightly, with all the electrons free to relax, and the energy is mapped on E = −Σ J e·e over pairs of unit vectors, so a positive J favours parallel spins.", "The model leaves out anisotropy, which can hold a collinear order against a small gain.", "The Curie–Weiss temperature is much rougher than an ordering temperature, and can have the wrong sign where couplings compete.", "A coupling's neighbours are the number of such pairs that an atom of its first site has, on average.", "An element's sites are numbered as they come in the structure.", "The remaining notes are on the crystal's structure and ground state.", "The ground state leaves out spin–orbit coupling, which is strong on Rh and Ru, and can change or remove the moments, and with them the order and any gap.", "r²SCAN can choose the wrong magnetic order, or give one to a crystal that really has none."], "caution": "Some of these results are doubtful; see the notes after them.", "values": {"neel_temperature_K": null, "mean_field_temperature_K": null, "curie_weiss_temperature_K": 11, "model_keeps_the_order": false, "magnon_bandwidth_meV": null, "mean_spins_with_what_they_induce_μB": {"Rh": 2.12, "Ru": 0.52}, "chief_couplings": [{"pair": "Rh–Ru", "distance_Å": 2.94, "neighbours": 1, "spins": "parallel", "J_meV": 9.4}, {"pair": "Rh–Ru", "distance_Å": 3.06, "neighbours": 1, "spins": "opposed", "J_meV": -1.4}, {"pair": "Rh–Ru", "distance_Å": 8.93, "neighbours": 1, "spins": "opposed", "J_meV": -1.9}, {"pair": "Ru–Ru", "distance_Å": 5.27, "neighbours": 2, "spins": "parallel", "J_meV": -0.8}, {"pair": "Ru–Ru", "distance_Å": 6.0, "neighbours": 2, "spins": "opposed", "J_meV": -13.9}, {"pair": "Ru–Ru", "distance_Å": 11.99, "neighbours": 2, "spins": "parallel", "J_meV": 2.4}, {"pair": "Rh–Rh", "distance_Å": 6.0, "neighbours": 2, "spins": "opposed", "J_meV": 1.4}, {"pair": "Rh–Rh", "distance_Å": 6.49, "neighbours": 2, "spins": "opposed", "J_meV": 0.4}]}, "structure": {"cell": {"a": 5.275, "b": 5.995, "c": 6.172, "alpha": 76.57, "beta": 68.54, "gamma": 75.9}, "sites": [["Sr", "1a", 0, 0, 0], ["Sr", "1a", 0.2584, 0.3503, 0.3197], ["Rh", "1a", 0.6307, 0.1909, 0.656], ["Ru", "1a", 0.6192, 0.6839, 0.6522], ["O", "1a", 0.3992, 0.5248, 0.5922], ["O", "1a", 0.4082, 0.1596, 0.9731], ["O", "1a", 0.4079, 0.9822, 0.6015], ["O", "1a", 0.4633, 0.6384, 0.9607], ["O", "1a", 0.8001, 0.234, 0.3279], ["O", "1a", 0.8384, 0.8858, 0.7083], ["O", "1a", 0.8665, 0.3596, 0.7115], ["O", "1a", 0.8716, 0.6943, 0.3662]], "relaxed_in": "r²SCAN", "starting_structure": "a calculated one from the Alexandria database"}, "ground_state": {"method": "r²SCAN", "program": "dft", "energy_above_hull_meV_per_atom": 117, "magnetic_order": "antiferromagnetic"}, "notes_on_the_results": {"notes": ["In this calculation it is an insulator, with a gap of 0.42 eV. That is judged on a k-mesh, between whose points so narrow a gap may close. The moments on O5 (0.41 μB), O2 (0.38 μB), O1 (0.17 μB) and O7 (0.12 μB) count as induced, and not as spins. Induced moments are by Hirshfeld's partitioning.", "All of one atom's couplings add up to: Rh +7.51, Ru +39.0 meV. In such a sum each counts as positive where it favours this order. The model fades them out between 7 and 14 Å, and each sum is of the faded ones, though the chief couplings are given whole. In the model, parallel spins lie 16 meV per spin above this order, with the structure held.", "Cooled in UppASD, the model ends in another collinear order, 1.2 meV per spin below this order. That gain is 9.4% of the cooled state's energy. In that state the Ru–Ru pairs at 5.27 Å that are parallel in this order have a mean cosine of −1.00, and the Rh–Ru pairs at 5.35 Å that are opposed in this order have a mean cosine of +1.00.", "In a classical Monte Carlo (UppASD) the cooled state orders at 39 K, against 132 K in mean field. Since that state isn't the collinear order that was calculated, neither of its temperatures is given as a value. In two directions or three the order has next to no stiffness against a slow twist, since its couplings are weak there, or cancel. The Monte Carlo's figure then rests on what little holds the order together, and on the shape of the sample that was simulated, so it isn't given as a value. Whether and where the real crystal orders would also depend on quantum fluctuations and on the anisotropy, which is left out.", "The response is on a k-mesh of 84 points, with a smearing of 0.05 eV.", "With the same couplings, quantum spins that all had one S would have mean-field and Curie–Weiss temperatures (S + 1)/S times as large as these classical ones. But the model's moments differ in size, and if the real spins do too, no such factor holds.", "The model couldn't be checked against the crystal's own energy with parallel spins.", "The remaining notes are on the crystal's structure and ground state.", "The crystal's relaxation began in space group P-1 with 12 atoms in the primitive cell, and didn't keep that symmetry.", "Against the structure on which the magnetic orders were first compared, the lowest one's relaxation strains the crystal by up to 1.7% and shifts atoms by up to 0.24 Å.", "Without a U, the gap in r²SCAN of a compound with moments on an open d shell can be several times too narrow."]}, "run_times": {"this_property": ["r²SCAN single point (24 atoms, 54 k-points, spin-polarised, light settings): 11 s on 16 vCPUs (AMD EPYC).", "r²SCAN single point with exchange couplings (24 atoms, 84 k-points, spin-polarised): 6.3 min on 16 vCPUs (Intel Xeon).", "UppASD, classical Heisenberg Monte Carlo temperature scan with the model's ground state (4 spins and 260 couplings per cell, supercells of some thousands of spins): 2.5 min on 2 vCPUs (AMD EPYC).", "Together these used 1.8 vCPU-hours."]}}